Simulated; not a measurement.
{"formula": "MgS", "space_group": "Fm-3m", "property": "point defect", "of": {"defect": "S vacancy"}, "method": {"name": "r²SCAN supercell at one k-point, searched from several starting structures in PBEsol, corrected for its size, and set against HSE06's band edges", "program": "VASP 6.6.1, with our DFT code for the band edges and the permittivity, and pydefect 0.10.1 for the correction", "known_error": "Seven anion vacancies' levels were 0.6 eV from measured ones on average; formation energies were 0.5 eV off for Schottky and Frenkel pairs, nearly all in halides, and a like calculation of neutral oxygen vacancies was 0.8 eV off."}, "notes": ["Charges from +2 to 0 were calculated, in a supercell of 54 atoms whose images lie 11.0 Å apart. There, at one mean-value k-point, away from Γ, VASP relaxed seven defect structures with PBEsol, and then, with r²SCAN, the best at each charge that the defect held. A relaxation stops, often at its first step in the second functional, once it is predicted to gain under 4 meV more in the first or 8 meV in the second, and that gain is counted. One that runs out of steps may have up to 50 meV left. The size correction (after Kumagai and Oba) uses a static permittivity of 14.5.", "Aligned by the mean electrostatic potential, HSE06's valence-band top lies 0.43 eV below r²SCAN's, and its conduction-band bottom 0.06 eV below r²SCAN's, whose gap is 3.43 eV with the supercell's settings. Unless it is said below, a deep level stays put while those edges move, so its depth changes by that edge's shift.", "The remaining notes are on the crystal's structure and ground state.", "The gap in r²SCAN is typically 20 to 30% too narrow, by our tests."], "caution": "Some of these results are doubtful; see the notes after them.", "structure": {"cell": {"a": 5.204}, "sites": [["Mg", "4a", 0, 0, 0], ["S", "4b", 0.5, 0.5, 0.5]], "relaxed_in": "r²SCAN", "starting_structure": "a measured one from the Crystallography Open Database"}, "values": {"host_band_gap_eV": 3.81, "stable_charges": [2, 1, 0], "further_charges_may_be_stable": true, "transition_levels": [{"charges": "+2/+1", "above_valence_band_eV": 2.09, "below_conduction_band_eV": 1.71}, {"charges": "+1/0", "above_valence_band_eV": 2.63, "below_conduction_band_eV": 1.18}], "formation_energy_with_fermi_level_at_valence_band_top_eV": {"+2": -3.32, "+1": -1.23, "0": 1.4}, "formation_energy_with_fermi_level_in_mid_gap_eV": 0.48, "growth_for_these_energies": {"favours_the_defect": "most", "chemical_potentials_from_elements_at_0_K_eV": {"S": -3.35}, "in_equilibrium_with": ["elemental Mg"]}, "opposite_growth": {"chemical_potentials_from_elements_at_0_K_eV": {"S": 0.0}, "in_equilibrium_with": ["elemental S"], "adds_to_formation_energy_eV": 3.35}, "unpaired_electrons": {"+2": 0, "+1": 1, "0": 0}, "capture_of_a_carrier": {"charge_before": 1, "captures": "hole", "zero_phonon_line_eV": 2.09, "relaxation_energy_eV": 0.8, "mean_phonon_energy_meV": 38, "huang_rhys_factor": 20.8, "classical_barrier_to_nonradiative_capture_eV": 0.53, "emission_peak_if_radiative_eV": 1.3, "emission_width_at_300_K_eV": 0.52}}, "ground_state": {"method": "r²SCAN", "program": "our DFT code", "energy_above_hull_meV_per_atom": 0, "magnetic_order": "none"}, "notes_on_the_results": {"notes": ["At a charge of +2, its 6 nearest Mg (at first 2.60 Å away) move about 0.25 Å outwards. At a charge of +1, with one unpaired electron, its 6 nearest Mg (at first 2.60 Å away) move about 0.1 Å outwards. At a charge of 0, its 6 nearest Mg (at first 2.60 Å away) move about 0.05 Å inwards.", "At a charge of +1 the defect can capture a hole from the valence-band top, which frees 2.09 eV. The atoms then move, by 1.9 amu^½ Å in mass-weighted distance, and give 0.80 eV to phonons, so the emission peaks at 1.30 eV. Of that relaxation, 0.26 eV is the correction for the cell's size, mostly for the ions' polarisation beyond it. The motion and its forces are only those within the cell. By the forces that set off that motion, the phonons' mean energy is 38 meV, and so the Huang–Rhys factor is 21. That makes the band 0.41 eV wide at half its height in the cold, and 0.52 eV at 300 K. The two states' parabolas cross 0.53 eV up, which is the classical barrier to capture without light. Any error in HSE06's gap passes into these energies. Stiff modes rule the phonons' mean energy, so the Huang–Rhys factor is a lower bound. In our tests in GaN, this method's emission peaks were 0.15 to 0.9 eV too low.", "No run was made at a negative charge, since the search stops where PBEsol shows no level of the defect's own for more electrons, so such a state isn't ruled out.", "With the Fermi level less than 1.66 eV above the valence-band top its energy is below zero, so it would form until it had pushed the Fermi level back.", "HSE06 often makes so wide a gap too narrow, by a few tenths of an eV or, in the widest, by over 2 eV, so levels may lie further from one edge or both than is given, and one just inside the true gap may be missed. The edges' error also passes into the formation energies of charged states, and of those with a shallow or localised carrier.", "The remaining notes are on the crystal's structure and ground state.", "Learned potentials relaxed some other structures of this formula and put them higher, and DFT didn't calculate them, so one may still be lower."]}, "run_times": {"this_property": ["Our DFT code, r²SCAN single point (2 atoms, 6×6×6 k-mesh): 3 s on 4 vCPUs (Intel Xeon).", "Our DFT code, HSE06 single point with band energies (2 atoms, 5×5×5 k-mesh, bands at 3 k-points): 2 s on 16 vCPUs (AMD EPYC 9R45).", "Our DFT code, r²SCAN single point with band energies (2 atoms, 8×8×8 k-mesh, bands at 4 k-points): 6 s on 4 vCPUs (Intel Xeon).", "Our DFT code, r²SCAN DFPT Γ-point phonons, permittivity and Born charges with their ground state (2 atoms, 6×6×6 k-mesh, 6×6×6 k-mesh for the density and further k-points of its own for the field's response): 13 s on 4 vCPUs (Intel Xeon).", "pydefect, finite-size charge corrections, 8 runs: 2 to 3 s each on 4 vCPUs, summing to 19 s.", "Its runs, timed or not, include those on the perfect crystal, and any on an element, but not those behind its hull of competing phases."]}}